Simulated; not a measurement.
{"formula": "SrLaAg2", "space_group": "P4/mmm", "property": "plasma frequency and Fermi velocity", "method": {"name": "r²SCAN", "program": "The DFT code and BoltzTraP2 26.3.1", "known_error": "In our tests on 28 metals, its plasma frequencies missed the measured ones by 13% in the median and were mostly too high, most of all in the magnets Fe and FeSn, at 1.7 and 2.6 times the measured."}, "notes": ["BoltzTraP2 interpolated the bands from 175 irreducible k-points. The sums over the Fermi surface are at 300 K, without spin–orbit coupling. The plasma frequency is Drude's, unscreened. All electrons are taken to have one mean free path λ, which isn't calculated. Correlations that make electrons heavier are left out."], "caution": "The crystal's structure or ground state is in some doubt; see the notes after the results.", "structure": {"cell": {"a": 3.852, "c": 7.781}, "sites": [["Sr", "1a", 0, 0, 0], ["La", "1b", 0, 0, 0.5], ["Ag", "2h", 0.5, 0.5, 0.2752]], "relaxed_in": "r²SCAN", "starting_structure": "a calculated one from the Alexandria database"}, "values": {"plasma_frequency_eV": 4.2, "rms_fermi_velocity_1e5_m_per_s": 5.0, "resistivity_times_mean_free_path_1e-16_ohm_m2": 14.6, "lowest_plasma_frequency_eV": 3.59, "highest_plasma_frequency_eV": 4.47, "resistivity_times_mean_free_path_along_best_axis_1e-16_ohm_m2": 13.1, "resistivity_times_mean_free_path_along_worst_axis_1e-16_ohm_m2": 18.9}, "ground_state": {"method": "r²SCAN", "program": "dft", "energy_above_hull_meV_per_atom": 21, "magnetic_order": "none"}, "notes_on_the_results": {"notes": ["The plasma frequency is 4.47 eV in the ab plane and 3.59 along c, with a root mean square of 4.20. On their own k-mesh, these sums have 0.78 states per eV and atom at the Fermi level.", "The resistivity times λ is 13.1 × 10⁻¹⁶ Ω m² in the ab plane and 18.9 along c, with a harmonic mean of 14.6.", "The remaining notes are on the crystal's structure and ground state.", "Learned potentials relaxed some other structures of this formula and put them higher, and DFT didn't calculate them, so one may still be lower."]}, "run_times": {"this_property": ["r²SCAN single point with band energies, 3 runs (4 atoms, 384 k-points): from 9 s (bands at 72 k-points) to 17 s (bands at 320 k-points) on 4 vCPUs (AMD EPYC), summing to 37 s.", "BoltzTraP2, band interpolation and Boltzmann transport, 2 runs (4 atoms, 4 bands): 6 s (72 irreducible k-points) and 6 s (175 irreducible k-points) on 4 vCPUs (AMD EPYC).", "Together these used 3.3 vCPU-minutes."]}}